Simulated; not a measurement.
{"material": "amorphous SiO₂/largely crystalline HfO₂ with an oxide layer of 75% Ba and 25% Sr", "family": "dipole layers between amorphous silica and largely crystalline hafnia", "design": {"dopant": "Sr", "codopant": "Ba", "share": 75}, "added_cations_1e14_per_cm2": {"Ba": 5.44, "Sr": 1.81}, "method": "Learned potentials made this structure. NEP89 quenched the two films, and PET-MAD relaxed them, and then, with every mass set to 25 u, melted the middle of the stack at 5000 K, held it at 3200 K for 4.5 ps, cooled it to 1400 K in 9 ps and then to 100 K, and relaxed it. r²SCAN at 500 eV (PAW, Γ point, dipole correction) then relaxed it for up to 12 steps, towards 0.12 eV/Å. Atoms tagged 0 stayed where the potentials put them, and those tagged 2 moved as one body. The undoped stacks' and crystalline oxides' values were calculated beforehand in the DFT code, with the same PAW files. A threshold shift is the vacuum step of a blank, which is the same stack with a layer of HfO₂, less this stack's.", "check_against_measurements": "This method missed its check: for six elements, differences between mean shifts were 0.32 V off, where 0.25 was allowed and predicting no change gives 0.44. That supports a large change's direction, and not its size. The other quantities are unchecked. No measured shift was compared for Ba. Measured with Sr alone, in other stacks: the most negative of five caps of unknown dose (Kirsch et al., Applied Physics Letters, 2008), whose shifts were 0.25 to 0.6 V in size (Sivasubramani et al., VLSI Symposium 2007).", "limits": "There is no silicon channel, gate metal or fixed charge, and the layer was put at the interface by hand. The potentials have no explicit long-range electrostatics. PET-MAD's energies favour large dipoles more than r²SCAN's do, so it probably exaggerates differences between layers. The slab's free faces can set its gap. The melt's height is fixed by an assumed volume for each oxide, which the added thickness mostly repeats.", "note": "This is one small glass. Its step scatters from glass to glass by 0.6 to 1.2 V, depending on the layer, so only the mean of many is a prediction. A state's shares are as the DFT code divides it among the atoms, and another division would give other shares.", "zero_of_the_shifts": "The blank only adds HfO₂ to HfO₂, which should shift nothing, yet its vacuum step lies 0.26 ± 0.05 V from that of the stack with no layer, for an unknown cause. So the zero of these shifts is unsure by about that much, and those from the blank were mostly more negative than the measured ones.", "threshold_shift_of_all_cells_V": {"mean": -1.369, "standard_error": 0.078, "cells": 128, "mean_from_the_stack_with_no_layer": -1.104}, "r2SCAN": {"vacuum_step_hafnia_less_silica_eV": 2.183, "slab_gap_eV": 1.805, "highest_filled_state_shares": {"O": 0.96, "Si": 0.0, "Hf": 0.04, "Ba": 0.0, "Sr": 0.0}, "lowest_empty_state_shares": {"O": 0.68, "Si": 0.3, "Hf": 0.0, "Ba": 0.01, "Sr": 0.01}, "threshold_shift_V": -4.012, "largest_force_left_eV_per_angstrom": 0.146, "dopants": {"Ba": {"effective_coordination_number": 5.4, "oxygen_bond_angstrom": 2.684, "share_of_its_oxygens_on_Si": 0.54, "share_of_its_oxygens_on_Hf": 0.5}, "Sr": {"effective_coordination_number": 4.66, "oxygen_bond_angstrom": 2.442, "share_of_its_oxygens_on_Si": 0.7, "share_of_its_oxygens_on_Hf": 0.3}}, "Si_O_Si_bridges": 42, "oxygens_on_one_Si": 11, "O_O_bonds": 0}, "structure_from_the_learned_potentials": {"cell_angstrom": [10.5, 10.5, 30.0], "elements": "O O Si O O Si O O O O Si Si O Si O O Si Si Si O Si O O O Si Si O O O O Si Si O O O O Si O O O O O Si O Si Si O Si O O O O Si O O O O O O O O Si O Si Si Si O O Si O O O O O Hf O O O O O O Hf Hf Hf Hf O Hf Hf O O O O O O O Hf O Hf O O O O O O Hf O Hf Hf O O Hf O Hf O O O O O Hf Hf Hf O O Hf O O O Hf O O O Hf Hf O O Hf O O O O Hf Hf O O Ba O O Sr O Ba O Sr Ba Ba O O O O Ba Ba", "tags": "1001110011011110011100101001010001101000000101000011000101100111111101012112212121111221111122222121122112221122212211111111222211122122121122221111111111111111", "positions_angstrom": [[9.166, 4.681, 14.83], [4.109, 6.675, 7.628], [1.584, 4.051, 8.152], [8.316, 8.317, 12.256], [7.478, 6.013, 11.104], [10.302, 5.859, 14.713], [2.352, 7.379, 5.875], [8.678, 5.124, 7.769], [3.111, 1.633, 10.187], [8.246, 3.826, 9.777], [1.629, 8.667, 6.596], [6.913, 4.784, 10.186], [0.729, 10.243, 10.194], [1.64, 8.928, 9.797], [7.641, 2.27, 13.722], [1.655, 8.47, 8.222], [7.398, 9.168, 8.685], [5.308, 9.692, 11.814], [8.205, 9.842, 11.675], [6.488, 6.677, 13.47], [3.836, 0.393, 6.453], [2.869, 3.189, 7.684], [5.881, 8.194, 11.409], [0.127, 3.354, 7.987], [4.957, 6.094, 13.878], [7.943, 5.652, 6.405], [7.91, 9.407, 5.585], [1.441, 7.709, 10.776], [6.96, 10.434, 7.764], [3.188, 9.442, 9.924], [5.672, 6.67, 8.048], [6.789, 10.482, 6.144], [5.194, 10.15, 5.903], [5.276, 0.131, 10.452], [5.837, 0.54, 14.949], [5.534, 3.272, 6.81], [0.528, 0.507, 11.636], [0.074, 8.82, 6.108], [6.182, 8.06, 8.744], [6.534, 6.389, 6.717], [7.602, 4.289, 5.532], [2.514, 9.981, 6.202], [3.943, 3.288, 6.454], [6.811, 10.437, 12.452], [9.007, 8.393, 6.31], [6.457, 1.243, 13.691], [3.984, 0.674, 8.059], [2.973, 6.073, 6.622], [8.116, 2.613, 7.435], [3.692, 1.853, 5.7], [3.337, 3.602, 11.826], [1.846, 4.08, 9.8], [9.042, 3.619, 8.283], [3.614, 4.779, 5.8], [7.008, 1.477, 5.499], [3.849, 6.576, 12.852], [8.846, 6.849, 5.758], [5.155, 4.44, 13.591], [0.892, 5.72, 15.924], [8.65, 8.45, 7.909], [5.913, 5.393, 9.016], [3.907, 0.343, 9.622], [9.388, 0.405, 11.91], [2.288, 2.826, 10.819], [4.928, 3.459, 12.337], [7.051, 7.282, 12.094], [1.322, 0.052, 12.897], [5.912, 3.874, 11.087], [7.038, 2.917, 6.269], [7.906, 9.711, 10.1], [1.665, 5.462, 7.374], [5.172, 1.953, 12.822], [0.492, 5.916, 24.494], [1.755, 2.371, 20.348], [0.727, 4.209, 20.313], [8.132, 7.658, 22.486], [5.411, 0.662, 22.681], [7.111, 0.928, 19.906], [8.176, 2.406, 24.44], [4.3, 9.324, 20.9], [0.486, 2.417, 24.499], [5.179, 0.383, 20.022], [3.282, 7.61, 20.367], [0.105, 7.73, 20.225], [8.154, 5.64, 19.28], [0.484, 9.419, 24.501], [6.884, 4.157, 24.067], [9.461, 7.623, 16.976], [6.201, 9.335, 19.015], [4.303, 5.921, 20.827], [8.262, 9.169, 17.162], [9.655, 4.138, 19.033], [8.132, 4.155, 22.482], [8.176, 9.403, 24.446], [5.411, 4.162, 22.677], [1.634, 7.668, 24.072], [0.161, 0.664, 22.683], [0.549, 0.71, 20.279], [2.882, 7.674, 22.485], [9.507, 0.705, 18.918], [9.694, 5.898, 20.838], [8.132, 0.654, 22.487], [5.411, 7.665, 22.679], [8.025, 2.669, 17.461], [2.922, 2.394, 18.492], [0.159, 7.667, 22.685], [4.296, 2.413, 22.966], [6.882, 7.658, 24.07], [4.457, 3.79, 18.27], [1.746, 4.15, 18.619], [1.632, 0.667, 24.075], [8.181, 5.902, 24.44], [9.547, 2.412, 22.969], [9.848, 2.388, 20.87], [5.735, 2.41, 24.494], [2.927, 9.419, 24.445], [2.542, 2.542, 16.579], [8.522, 5.925, 17.312], [5.279, 4.336, 19.981], [2.249, 9.465, 17.95], [8.351, 2.407, 19.343], [9.652, 9.502, 20.811], [9.718, 7.401, 15.004], [8.13, 9.673, 19.152], [2.882, 4.165, 22.481], [2.932, 5.917, 24.436], [2.93, 2.42, 24.443], [9.549, 5.911, 22.968], [4.614, 2.358, 20.58], [0.565, 8.157, 18.086], [1.624, 6.353, 20.242], [9.545, 9.414, 22.972], [6.881, 0.657, 24.072], [3.49, 7.878, 18.393], [5.738, 5.911, 24.491], [4.299, 5.914, 22.963], [3.985, 0.466, 18.417], [0.161, 4.162, 22.683], [1.441, 0.749, 18.423], [8.776, 7.655, 19.236], [1.637, 4.165, 24.07], [4.295, 9.414, 22.97], [5.734, 9.41, 24.498], [2.882, 0.671, 22.488], [10.485, 3.265, 16.713], [4.16, 9.692, 12.846], [0.417, 5.752, 13.22], [3.145, 6.178, 10.722], [1.676, 9.151, 20.196], [3.178, 0.985, 14.694], [4.756, 6.315, 15.436], [2.968, 5.645, 17.169], [9.321, 3.773, 12.548], [6.774, 4.222, 16.111], [6.233, 5.829, 18.893], [0.89, 2.181, 11.394], [2.61, 9.385, 16.048], [7.214, 3.894, 20.101], [5.594, 8.83, 16.632], [1.832, 8.103, 13.681]]}, "structure_after_r2SCAN": {"cell_angstrom": [10.5, 10.5, 30.0], "elements": "O O Si O O Si O O O O Si Si O Si O O Si Si Si O Si O O O Si Si O O O O Si Si O O O O Si O O O O O Si O Si Si O Si O O O O Si O O O O O O O O Si O Si Si Si O O Si O O O O O Hf O O O O O O Hf Hf Hf Hf O Hf Hf O O O O O O O Hf O Hf O O O O O O Hf O Hf Hf O O Hf O Hf O O O O O Hf Hf Hf O O Hf O O O Hf O O O Hf Hf O O Hf O O O O Hf Hf O O Ba O O Sr O Ba O Sr Ba Ba O O O O Ba Ba", "tags": "1001110011011110011100101001010001101000000101000011000101100111111101012112212121111221111122222121122112221122212211111111222211122122121122221111111111111111", "positions_angstrom": [[9.734, 4.464, 14.767], [4.109, 6.675, 7.628], [1.584, 4.051, 8.152], [8.441, 8.283, 12.212], [7.57, 6.02, 11.013], [10.898, 5.601, 14.646], [2.352, 7.379, 5.875], [8.678, 5.124, 7.769], [3.201, 1.6, 10.194], [8.252, 3.81, 9.752], [1.629, 8.667, 6.596], [6.927, 4.789, 10.164], [0.816, 10.319, 10.148], [1.651, 8.938, 9.797], [7.774, 2.256, 13.618], [1.655, 8.47, 8.222], [7.398, 9.168, 8.685], [5.419, 9.663, 11.782], [8.308, 9.808, 11.647], [6.706, 6.57, 13.422], [3.836, 0.393, 6.453], [2.869, 3.189, 7.684], [6.003, 8.176, 11.414], [0.127, 3.354, 7.987], [5.2, 6.026, 13.969], [7.943, 5.652, 6.405], [7.91, 9.407, 5.585], [1.283, 7.775, 10.77], [6.96, 10.434, 7.764], [3.212, 9.407, 9.919], [5.672, 6.67, 8.048], [6.789, 10.482, 6.144], [5.194, 10.15, 5.903], [5.354, 0.057, 10.383], [6.042, 0.517, 14.907], [5.534, 3.272, 6.81], [0.62, 0.492, 11.639], [0.074, 8.82, 6.108], [6.182, 8.06, 8.744], [6.534, 6.389, 6.717], [7.602, 4.289, 5.532], [2.514, 9.981, 6.202], [3.943, 3.288, 6.454], [6.916, 10.418, 12.395], [9.007, 8.393, 6.31], [6.598, 1.227, 13.629], [3.984, 0.674, 8.059], [2.973, 6.073, 6.622], [8.116, 2.613, 7.435], [3.692, 1.853, 5.7], [3.407, 3.522, 11.85], [1.869, 4.019, 9.801], [9.042, 3.619, 8.283], [3.614, 4.779, 5.8], [7.008, 1.477, 5.499], [4.042, 6.624, 13.069], [8.846, 6.849, 5.758], [5.268, 4.38, 13.598], [1.626, 5.314, 15.65], [8.65, 8.45, 7.909], [5.913, 5.393, 9.016], [3.949, 0.29, 9.623], [9.482, 0.367, 11.889], [2.357, 2.774, 10.82], [5.017, 3.427, 12.338], [7.17, 7.249, 12.054], [1.426, 0.039, 12.891], [5.971, 3.868, 11.083], [7.038, 2.917, 6.269], [7.973, 9.704, 10.072], [1.665, 5.462, 7.374], [5.3, 1.913, 12.772], [0.918, 5.662, 24.47], [2.207, 2.122, 20.41], [1.183, 3.956, 20.356], [8.558, 7.403, 22.461], [5.837, 0.408, 22.656], [7.553, 0.717, 19.829], [8.602, 2.151, 24.416], [4.714, 9.075, 20.883], [0.912, 2.162, 24.475], [5.644, 0.132, 20.071], [3.733, 7.36, 20.366], [0.543, 7.477, 20.238], [8.662, 5.367, 19.236], [0.91, 9.164, 24.476], [7.31, 3.902, 24.043], [9.857, 7.436, 16.994], [6.662, 9.058, 19.113], [4.771, 5.68, 20.769], [8.646, 8.962, 17.157], [10.156, 3.875, 19.011], [8.558, 3.9, 22.458], [8.602, 9.148, 24.422], [5.837, 3.907, 22.653], [2.06, 7.413, 24.047], [0.587, 0.41, 22.659], [0.994, 0.473, 20.313], [3.308, 7.419, 22.46], [9.971, 0.451, 18.897], [10.134, 5.642, 20.81], [8.558, 0.399, 22.463], [5.837, 7.41, 22.655], [8.491, 2.468, 17.409], [3.42, 2.165, 18.606], [0.585, 7.412, 22.66], [4.722, 2.158, 22.942], [7.308, 7.403, 24.046], [4.972, 3.553, 18.257], [2.263, 3.915, 18.697], [2.058, 0.412, 24.05], [8.607, 5.647, 24.416], [9.973, 2.157, 22.944], [10.283, 2.139, 20.847], [6.161, 2.156, 24.47], [3.353, 9.164, 24.42], [3.04, 2.354, 16.674], [9.065, 5.654, 17.265], [5.782, 4.099, 19.979], [2.676, 9.262, 17.997], [8.832, 2.157, 19.291], [10.071, 9.248, 20.788], [10.362, 7.135, 15.053], [8.582, 9.445, 19.178], [3.309, 3.91, 22.457], [3.358, 5.662, 24.411], [3.356, 2.165, 24.419], [9.975, 5.656, 22.944], [5.03, 2.128, 20.51], [1.019, 7.927, 18.006], [2.063, 6.126, 20.225], [9.971, 9.159, 22.948], [7.307, 0.402, 24.047], [3.928, 7.676, 18.384], [6.165, 5.656, 24.467], [4.725, 5.659, 22.938], [4.458, 0.2, 18.458], [0.587, 3.907, 22.659], [1.914, 0.55, 18.468], [9.255, 7.402, 19.171], [2.063, 3.91, 24.045], [4.721, 9.16, 22.946], [6.16, 9.155, 24.474], [3.308, 0.416, 22.464], [10.979, 3.068, 16.717], [4.267, 9.702, 12.801], [0.833, 5.609, 13.064], [2.486, 5.964, 11.462], [2.092, 8.911, 20.171], [3.438, 0.985, 14.747], [5.196, 6.195, 15.542], [3.453, 5.413, 17.239], [9.378, 3.776, 12.509], [7.075, 4.036, 16.284], [6.74, 5.538, 18.806], [0.959, 2.161, 11.4], [3.016, 9.314, 16.073], [7.707, 3.638, 20.071], [5.937, 8.76, 16.731], [2.124, 8.252, 13.943]]}, "run_times": ["melt and quench of 2 cells with the learned potential PET-MAD, 64 runs (160 atoms): 3,698 to 8,943 s each on 4 vCPUs (AMD EPYC, Intel Xeon).", "r²SCAN relaxation, 128 runs (160 atoms): 133 to 767 s each on 16 vCPUs (AMD EPYC, Intel Xeon).", "HSE06 single point, 4 runs (160 atoms): 456 to 1,087 s each on 16 vCPUs (AMD EPYC, Intel Xeon)."]}